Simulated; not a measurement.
{"formula": "CuNiIO6", "space_group": "P4_2nm", "property": "band gap", "method": {"name": "HSE06, without phonons or spin–orbit coupling", "program": "dft", "known_error": "In our tests on 44 magnetic insulators of 3d metals, HSE06 missed the measured gap, mostly an edge of absorption, by 0.7 eV on average, and was usually too wide."}, "notes": ["The least direct gap is taken within one spin.", "HSE06 can hold up moments and open a false gap in a compound that is really a metal, as many with one d electron or a mixed valence are.", "HSE06 with spin–orbit coupling isn't set up here for magnets.", "Spin–orbit coupling, which is left out, may change this gap.", "The remaining notes are on the crystal's structure and ground state.", "r²SCAN binds monovalent Cu in oxides too weakly against divalent Cu and the metal, by about 0.1 eV for each Cu atom in our test against measurement. So it makes Cu₂O unstable against CuO and Cu, though the real one is stable.", "Without a U, r²SCAN can turn an insulating oxide or halide with moments into a metal.", "r²SCAN can give a metal moments that are too large, or that the real one lacks, and can choose the wrong order."], "values": {"band_gap_eV": 1.08, "gap_type": "indirect", "valence_top_at": "X", "conduction_bottom_at": "A", "least_direct_gap_eV": 1.13, "least_direct_gap_at": "A", "band_gap_with_spin_orbit_eV": null}, "structure": {"cell": {"a": 4.543, "c": 8.988}, "sites": [["Cu", "2a", 0, 0, 0], ["Ni", "2a", 0, 0, 0.3314], ["I", "2a", 0, 0, 0.6654], ["O", "4c", 0.1921, 0.1921, 0.8267], ["O", "4c", 0.1922, 0.1922, 0.5037], ["O", "4c", 0.2036, 0.2036, 0.1655]], "relaxed_in": "r²SCAN", "starting_structure": "a calculated one from the Alexandria database"}, "ground_state": {"method": "r²SCAN", "program": "dft", "energy_above_hull_meV_per_atom": 4, "band_gap_eV": 0.0, "band_gap_with_spin_orbit_eV": 0.0, "magnetic_order": "ferrimagnetic"}, "notes_on_the_results": {"notes": ["Both edges belong to the spin of the negative moments.", "The structure was relaxed as a metal's, since r²SCAN leaves it no gap."]}, "run_times": {"this_property": ["HSE06 single point with band energies (18 atoms, 72 k-points, bands at 6 k-points, spin-polarised): 2.2 min on 16 vCPUs (Intel Xeon)."]}}